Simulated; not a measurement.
{"formula": "Mg3ZnO4", "space_group": "Pm-3m", "property": "point defect", "of": {"defect": "Al on Zn's site"}, "method": {"name": "r²SCAN supercell at one k-point, searched from several starting structures in PBEsol, corrected for its size, and set against HSE06's band edges", "program": "VASP 6.6.1, with our DFT code for the band edges and the permittivity, and pydefect 0.10.1 for the correction", "known_error": "Twenty donors' levels were 0.15 eV from measured ones on average, but the seven deeper than 0.1 eV were 0.4 off and the worst 1.4; formation energies were 0.5 eV off for Schottky and Frenkel pairs, nearly all in halides, and a like calculation of neutral oxygen vacancies was 0.8 eV off."}, "notes": ["Charges from +1 to −1 were calculated, in a supercell of 96 atoms whose images lie 10.3 Å apart. There, at one mean-value k-point, away from Γ, VASP relaxed nine defect structures with PBEsol, and then, with r²SCAN, the best at each charge that the defect held. A relaxation stops, often at its first step in the second functional, once it is predicted to gain under 4 meV more in the first or 8 meV in the second, and that gain is counted. One that runs out of steps may have up to 50 meV left. The size correction (after Kumagai and Oba) uses a static permittivity of 12.3.", "The remaining notes are on the crystal's structure and ground state.", "The gap in r²SCAN is typically 20 to 30% too narrow, by our tests."], "caution": "Some of these results are doubtful; see the notes after them.", "structure": {"cell": {"a": 4.223}, "sites": [["Mg", "3c", 0, 0.5, 0.5], ["Zn", "1a", 0, 0, 0], ["O", "1b", 0.5, 0.5, 0.5], ["O", "3d", 0.5, 0, 0]], "relaxed_in": "r²SCAN", "starting_structure": "a calculated one from the Materials Project"}, "values": {"host_band_gap_eV": 4.2, "stable_charges": [1, 0], "transition_levels": [{"charges": "+1/0", "above_valence_band_eV": 4.17, "below_conduction_band_eV": 0.03, "kind": "shallow donor"}], "formation_energy_with_fermi_level_at_valence_band_top_eV": {"+1": -2.34, "0": 1.83}, "formation_energy_with_fermi_level_in_mid_gap_eV": -0.24, "growth_for_these_energies": {"favours_the_defect": "most", "chemical_potentials_from_elements_at_0_K_eV": {"Al": -3.59, "Zn": 0.0}, "in_equilibrium_with": ["the phases into which the crystal would decompose, in its place", "elemental Zn", "solid ZnO from the Materials Project", "solid ZnAl₂O₄ from the Materials Project"]}}, "ground_state": {"method": "r²SCAN", "program": "our DFT code", "energy_above_hull_meV_per_atom": 22, "magnetic_order": "none"}, "notes_on_the_results": {"notes": ["Aligned by the mean electrostatic potential, HSE06's valence-band top lies 0.97 eV below r²SCAN's, and its conduction-band bottom 0.21 eV above r²SCAN's, whose gap is 3.02 eV with the supercell's settings. Unless it is said below, a deep level stays put while those edges move, so its depth changes by that edge's shift.", "The level (+1/0) is shallow: no deeper state of its electron was found by a search that began in PBEsol, and a hydrogen-like model with a calculated band mass of 0.3 free-electron masses binds it by roughly 0.027 eV.", "At a charge of +1, it has 6 O at 1.96 Å, where Zn had 6 O at 2.11 Å.", "These energies put the crystal 22 meV per atom above its competing phases of other formulas, which is within the functional's error, so it is taken as level with them, which narrows the chemical potentials' range or fixes them.", "At a charge of −1 the extra electrons spread widely from each of the search's usual starting structures that settled in PBEsol, whose conduction band lies too low. So three distorted starting structures were relaxed again at a k-point where that band lies 1.09 eV higher. None gave a settled structure with those electrons localised in the gap. A DX centre isn't ruled out.", "O₂ is taken as no richer than at 1000 K and 1 bar, and all else is at 0 K. With the Fermi level less than 2.34 eV above the valence-band top its energy is below zero, so it would form until it had pushed the Fermi level back.", "Only the nearest neighbours are listed, so longer bonds may be left out. HSE06 often makes so wide a gap too narrow, by a few tenths of an eV or, in the widest, by over 2 eV, so levels may lie further from one edge or both than is given, and one just inside the true gap may be missed. The edges' error also passes into the formation energies of charged states, and of those with a shallow or localised carrier."]}, "run_times": {"this_property": ["Our DFT code, r²SCAN single point (8 atoms, 128 k-points): 4 s on 4 vCPUs (AMD EPYC).", "Our DFT code, HSE06 single point with band energies (8 atoms, 5×5×5 k-mesh, bands at 1 k-point): 11 s on 16 vCPUs (AMD EPYC).", "Our DFT code, r²SCAN single point with band energies (8 atoms, 256 k-points, bands at 4 k-points): 3 s on 4 vCPUs (Intel Xeon 6975P-C).", "Our DFT code, r²SCAN DFPT Γ-point phonons, permittivity and Born charges with their ground state (8 atoms, 128 k-points, further k-points of its own for the field's response): 25 s on 4 vCPUs (Intel Xeon 6975P-C).", "pydefect, finite-size charge corrections, 9 runs: 2 to 3 s each on 4 vCPUs, summing to 25 s.", "Its runs, timed or not, include those on the perfect crystal, and any on an element, but not those behind its hull of competing phases."]}}